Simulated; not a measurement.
{"property": "capture of carriers at a defect's level", "host": "Hf₀.₅Zr₀.₅O₂ in hafnia's polar orthorhombic form, with Hf and Zr in alternate (001) planes", "formula": "HfZrO4", "space_group": "Pc", "defect": "C on a site of O next to a vacancy of O", "symbol": "C_O–v_O", "level": "(+1/0)", "lies_on": "site 3 of O's 4 kinds (2 Hf and 2 Zr at a mean 2.19 Å in the crystal) and site 4 of O's 4 kinds (2 Hf and 2 Zr at a mean 2.19 Å in the crystal)", "method": "Every value is calculated by DFT, and not measured, in our plane-wave PAW DFT code. Each is under its method's name: the screened hybrid HSE06; DD-r²SCAN, which is r²SCAN with a share of 1/ε∞ = 0.205 of unscreened exact exchange; the middle-range hybrid HISS; or plain r²SCAN, whose gap is too narrow. The cell has 144 sites, on r²SCAN's lattice, with one mean-value k-point and smooth cutoffs centred on 510 eV (HSE06 and HISS) and 540 eV (DD-r²SCAN and r²SCAN). Each charge's start came from a search of many sites, shapes and spins in r²SCAN and HSE06, on an earlier build. HSE06 relaxed those starts. To find two states that a downhill path joins, one charge's structure is then given the other charge and relaxed. Each method relaxed both states at those spins, and followed each along the line through the minima, with closed shells kept unpolarised. Lower electronic states were searched for at both minima's structures, and not at the other points. The points take a looser SCF tolerance than the default, which moved a test's energy by under 0.2 meV. Where the carrier leaves its orbital on the defect, the difference of the two curves is extended as a straight line. Levels have Kumagai and Oba's correction (Phys. Rev. B 89, 195205), and count from that method's own band edges. The ions beyond the cell are added, as a second vibration that a point charge displaces, to the relaxation energies, Huang–Rhys factors, light, barriers and cross-sections. Cross-sections follow Alkauskas, Yan and Van de Walle (Phys. Rev. B 90, 075202), on each method's anharmonic curves. All take HSE06's electron–phonon coupling with the bands within 26 meV of the edge, uncorrected for the cell's charge, and a point charge's Sommerfeld factor at HSE06's harmonic mean mass. That analysis is by our own code. There is no spin–orbit coupling, dispersion term, vibrational entropy or narrowing of the gap by vibrations.", "lab_check": {"result": "This kind missed most of the marks that were set before it was compared with measurements. Only its levels passed. The figures are HSE06's, mostly for Si, Ge and GaN, and no gate oxide or silicon nitride was checked.", "levels": "Passed in HSE06 and DD-r²SCAN, and missed in the other two. 55 of 57 were found, and missed by 0.13 eV on average (10% of the gap), and by up to 0.67. DD-r²SCAN's missed by 0.13, HISS's by 0.18 and r²SCAN's by 0.28. Differences within a host missed by 0.14 eV, which is 90% of their mean size, though those over 0.2 eV had the right sign in 93% of pairs. The only three in oxides (Ga₂O₃ and ZnO) were all about 0.4 eV too shallow (34 to 71% of their depth). HSE06's gaps of GaN and AlN are 8% too narrow, and the other hybrids' 5 to 16% too wide. Oxides' gaps may be further off.", "relaxation_energies": "Missed. 20 were too large by 0.17 eV on average (53% of the measured mean), as an offset and not a factor, and the other hybrids' were larger still. In GaN about 0.07 eV of that comes from how the measured ones are defined. Changes within a host were good to 28%, and those over 0.1 eV had the right sign in 96% of pairs. Ten phonon energies were 37% too low, largely as they leave out the ions beyond the cell.", "light": "Missed. All 16 energies were too low, by 0.45 eV on average (17%; DD-r²SCAN's missed by 12% and HISS's by 11%) and by up to 1.3 in ZnO, though changes over 0.2 eV within a host all had the right sign. Ten widths in GaN were within 11% on average, but their order was unreliable.", "cross_sections": "Missed badly. 30 of 44 got a value. The 16 that release under three times their relaxation energy were off by a median factor of 10, and by up to 10⁵. The other 14 were off by a median factor of about 6,000, and by up to 10¹⁰ or more, nearly all too low, as were all 7 at attractive centres.", "barriers": "Missed. The cross-sections' own had a value for only 11, which missed by 0.02 eV on average, or as much as their size. Of the 16 classical barriers on the curves, 8 were under 0.1 eV, and the rest were 0.12 to 2.3 eV. So a high barrier or a small cross-section here doesn't show that the real capture is slow."}, "known_error": "A random sample, of 69 levels of 25 defects, was repeated in HSE06 in a cell about twice as large, at one k-point. In gaps over 2 eV the levels moved by 0.3% of the gap on average, the relaxation energies by 1.5% of their mean and the barriers by 5% of theirs. In narrower gaps those were 1.3%, 7% and 27%, the last mostly in a few cases. Cross-sections typically moved under twofold, but at worst by over 10⁵ (in Ge). By the later, fuller set of those repeats, about one in nine distances between the minima, and one in seven Huang–Rhys factors, moved by 10% or more. Searching 26 crossings in all coordinates changed their barriers by about 20% of their mean, and lowered 5 by over 0.1 eV. In a small cell, VASP's HSE06 repeated 172 sums of the two relaxation energies to 0.3% of their mean in the wider gaps, and to 0.5% in the narrower. In one more it ended in another electronic state, and was 55% higher. A barrier that rests on an extended curve is rough. Searching 61 defects again, with three times the random moves, found a lower state at 7 of their 183 stable charges (4%).", "definitions": "Q is the mass-weighted distance along the straight line from the higher charge's minimum (x = 0) to the lower's (x = 1). A charge's relaxation energy is its energy at the other's structure above its own minimum. Its phonon energy is from the cell's curvature along Q about that minimum, and its Huang–Rhys factor counts the phonons in its relaxation. A barrier on the curves is the least classical energy at which the two states meet, with the carrier at its band's edge. Tunnelling or a crossing off the line can make a real activation energy far lower, and a repulsive centre's field adds to it. Marcus's is (released − λ)²/4λ, for the mean relaxation energy λ, where the two are within twofold. A capture is inverted if it releases more than the final charge's relaxation energy. Light's energies are vertical ones, between the level and that band's edge. They're given where they lie in the gap and both charges keep the carrier on the defect, and don't show that it glows. A width is at half height, for a Gaussian. It takes one vibration along the line for all those in the cell, and so is narrower than they would give wherever soft and stiff ones both take part. A cross-section is for direct capture by many phonons alone, into one final structure, and is the coefficient over √(3kT/m), with the density-of-states mass. It leaves out capture through excited or hydrogen-like states, other vibrations, Auger capture and light, so a real one can be far larger. The carrier is taken to be in its band, though many oxides trap holes by themselves. A host's atom between the sites, with an empty site beside it, has sometimes just swung aside by about 1 Å, with its bonds whole. A small v is a vacancy.", "notes_with_values_in_HSE06_unless_they_name_another_method": ["In this host HSE06 traps a hole with no defect, about 0.35 eV from its band's edge. So a defect binds one only by as much as its level is deeper than that.", "Some of these results are doubtful; see the notes after them."], "band_gap_eV": {"HSE06": 5.62, "DD-r²SCAN": 6.33, "HISS": 6.49, "r²SCAN": 4.47}, "level_above_valence_band_eV": {"HSE06": 2.88, "DD-r²SCAN": 3.34, "HISS": 3.59, "r²SCAN": 2.16}, "distance_between_the_minima_u½Å": {"HSE06": 2.69, "DD-r²SCAN": 2.69, "HISS": 2.73, "r²SCAN": 2.59}, "longest_move_of_an_atom_Å": {"HSE06": 0.16, "DD-r²SCAN": 0.16, "HISS": 0.16, "r²SCAN": 0.16}, "part_of_each_relaxation_energy_from_ions_beyond_the_cell_eV": 0.29, "states": [{"charge": 1, "net_spin_μB": 1, "structure_in_HSE06": "One C lies 0.42 Å from a 4-fold site of O, with 2 Hf at 2.16 to 2.19 Å, 2 Zr at 2.32 to 2.45 Å and 3 O at 2.53 to 2.79 Å. A 4-fold site of O is empty, 2.11 Å from the C. Of the host's other atoms, these have drawn together: Zr–O from 3.23 to 2.61 Å.", "relaxation_energy_eV": {"HSE06": 1.05, "DD-r²SCAN": 1.08, "HISS": 1.13, "r²SCAN": 0.97}, "phonon_energy_meV": {"HSE06": 29, "DD-r²SCAN": 30, "HISS": 30, "r²SCAN": 29}, "Huang_Rhys_factor": {"HSE06": 30.0, "DD-r²SCAN": 30.0, "HISS": 31.0, "r²SCAN": 27.0}}, {"charge": 0, "net_spin_μB": 0, "structure_in_HSE06": "One C lies 0.30 Å from a 4-fold site of O, with 2 Hf at 2.11 to 2.15 Å, 2 Zr at 2.18 to 2.25 Å and 1 O at 2.64 Å. A 4-fold site of O is empty, 2.23 Å from the C. Of the host's other atoms, these have drawn together: Zr–O from 3.23 to 2.62 Å.", "relaxation_energy_eV": {"HSE06": 1.07, "DD-r²SCAN": 1.1, "HISS": 1.15, "r²SCAN": 0.99}, "phonon_energy_meV": {"HSE06": 32, "DD-r²SCAN": 32, "HISS": 32, "r²SCAN": 31}, "Huang_Rhys_factor": {"HSE06": 28.0, "DD-r²SCAN": 29.0, "HISS": 30.0, "r²SCAN": 26.0}}], "electron_capture": {"reaction": "C_O–v_O(+1) + e⁻ → C_O–v_O(0)", "centre": "attractive", "energy_released_eV": {"HSE06": 2.74, "DD-r²SCAN": 2.99, "HISS": 2.91, "r²SCAN": 2.3}, "Marcus's_barrier_eV": {"HSE06": 0.66, "DD-r²SCAN": 0.84, "HISS": 0.68, "r²SCAN": 0.45}, "emitted_light_eV": {"HSE06": 1.67, "DD-r²SCAN": 1.9, "HISS": 1.76, "r²SCAN": 1.31}, "its_width_at_0_K_eV": {"HSE06": 0.51, "DD-r²SCAN": 0.51, "HISS": 0.52, "r²SCAN": 0.49}, "absorbed_light_that_frees_the_carrier_eV": {"HSE06": 3.79, "DD-r²SCAN": 4.07, "HISS": 4.04, "r²SCAN": 3.27}, "doubts_on_the_cross_section": "An attractive centre often captures much faster through its hydrogen-like states.", "direct_multiphonon_cross_section_at_300_K_cm²": {"HSE06": 1.1e-20, "DD-r²SCAN": 2.7e-22, "HISS": 5.4e-21, "r²SCAN": 1.3e-18}, "its_range_among_the_hybrids_in_decades": 1.6, "in_HSE06": {"coupling_eV_per_u½Å": 0.015, "coupling_taken_at": "C_O–v_O(0)", "Sommerfeld_factor_at_300_K": 9.2, "coefficient_at_300_K_cm³_per_s": 9.3e-14, "cross_section_cm²": {"150 K": 1.3e-21, "450 K": 1e-19}, "its_activation_energy_near_300_K_eV": 0.12}}, "hole_capture": {"reaction": "C_O–v_O(0) + h⁺ → C_O–v_O(+1)", "centre": "neutral", "energy_released_eV": {"HSE06": 2.88, "DD-r²SCAN": 3.34, "HISS": 3.59, "r²SCAN": 2.16}, "Marcus's_barrier_eV": {"HSE06": 0.78, "DD-r²SCAN": 1.17, "HISS": 1.31, "r²SCAN": 0.36}, "emitted_light_eV": {"HSE06": 1.83, "DD-r²SCAN": 2.26, "HISS": 2.45, "r²SCAN": 1.19}, "its_width_at_0_K_eV": {"HSE06": 0.5, "DD-r²SCAN": 0.51, "HISS": 0.52, "r²SCAN": 0.49}, "absorbed_light_that_frees_the_carrier_eV": {"HSE06": 3.95, "DD-r²SCAN": 4.43, "HISS": 4.74, "r²SCAN": 3.15}, "direct_multiphonon_cross_section_at_300_K_cm²": {"HSE06": 1.5e-23, "DD-r²SCAN": "under 1e-24", "HISS": "under 1e-24", "r²SCAN": 1.7e-19}, "in_HSE06": {"coupling_eV_per_u½Å": 0.0081, "coupling_taken_at": "C_O–v_O(+1)", "Sommerfeld_factor_at_300_K": 1.0, "coefficient_at_300_K_cm³_per_s": 1.1e-16, "cross_section_cm²": {"150 K": 1.3e-24, "450 K": 2.1e-22}, "its_activation_energy_near_300_K_eV": 0.14}}, "agreement_between_methods": {"the_level_lies": {"in the gap's upper half": "HSE06, DD-r²SCAN and HISS", "in the gap's lower half": "r²SCAN"}, "the_lower_barrier_on_the_curves_is": {"the electron's": "HSE06, DD-r²SCAN and HISS", "neither, within 0.05 eV or both too high": "r²SCAN"}, "the_electron's_capture_is": {"inverted": "HSE06, DD-r²SCAN, HISS and r²SCAN"}, "the_hole's_capture_is": {"inverted": "HSE06, DD-r²SCAN, HISS and r²SCAN"}, "range_of_λ_among_the_hybrids_as_percent_of_its_mean": 7}, "atoms_in_HSE06": {"orbital_that_takes_the_carrier": "By Löwdin's projections at x = 0.5 and one k-point, which can make like atoms differ, it has 50% on C1 (mostly p), 10% on Zr1 (mostly d), 8% on Zr2 (mostly d), 5% on O4 (mostly p) and 5% on Hf1 (mostly d), and 2% on the half of the atoms that is furthest from the defect.", "bonds_and_near_distances_that_change_most_Å_from_+1_to_0": ["Zr2–C1 2.448 → 2.249", "O4–Zr5 3.164 → 3.009", "Hf1–O8 2.827 → 2.980", "Hf2–Hf1 3.932 → 3.780", "Zr1–C1 2.317 → 2.178", "Zr2–O9 2.061 → 2.167", "Zr1–O10 2.230 → 2.331"], "shortest_distances_between_a_vacancy's_neighbours_Å": ["Zr–Hf 3.70 → 3.71 (3.48 in the perfect crystal)", "Hf–Zr 3.77 → 3.76 (3.42 in the perfect crystal)", "Hf–Hf 3.93 → 3.78 (3.53 in the perfect crystal)", "Hf–Zr 3.89 → 3.88 (3.48 in the perfect crystal)", "Zr–Zr 3.98 → 3.98 (3.54 in the perfect crystal)", "Zr–Hf 4.21 → 4.19 (3.91 in the perfect crystal)"], "columns": "atom | place at x = 0, in Å from the defect's middle | move to x = 1, in Å | moments at x = 0 and 1, in μB | Bader charges likewise", "nearest_atoms": ["C1 | -0.09 0.00 -1.05 | 0.02 0.01 -0.12 | 0.55 0.00 | -1.63 -1.98", "Hf1 | -1.31 1.52 -0.14 | 0.07 -0.05 -0.07 | 0.04 0.00 | 2.62 2.59", "Hf2 | 1.64 -1.07 -0.25 | -0.05 0.04 -0.04 | 0.04 0.00 | 2.63 2.60", "Zr1 | -1.46 -0.94 -2.67 | 0.04 0.01 0.06 | 0.09 0.00 | 2.66 2.60", "O1 | -0.09 0.06 3.37 | 0.00 0.00 0.00 | 0.00 0.00 | -1.42 -1.42", "O2 | -0.51 2.27 1.64 | 0.01 -0.02 -0.03 | 0.00 0.00 | -1.39 -1.40", "Zr2 | 1.12 1.38 -2.67 | -0.05 -0.04 0.08 | 0.07 0.00 | 2.69 2.63", "Zr3 | -1.58 -1.12 2.45 | 0.00 0.01 -0.01 | 0.00 0.00 | 2.72 2.71", "O3 | -2.42 0.27 1.12 | 0.03 0.01 -0.01 | 0.00 0.00 | -1.39 -1.40", "O4 | 0.51 2.45 -0.97 | -0.04 0.15 -0.05 | 0.07 0.00 | -1.35 -1.37", "O5 | 2.64 0.39 1.06 | -0.03 0.02 -0.01 | 0.00 0.00 | -1.41 -1.42", "O6 | 2.61 0.38 -1.50 | 0.04 0.01 -0.01 | 0.02 0.00 | -1.39 -1.39", "O7 | -0.61 -2.62 1.55 | -0.01 0.00 0.00 | 0.00 0.00 | -1.37 -1.37", "O8 | -3.15 2.95 1.46 | -0.02 0.02 0.03 | 0.00 0.00 | -1.38 -1.38", "O9 | 2.00 3.05 -3.48 | 0.02 0.02 0.01 | 0.01 0.00 | -1.36 -1.38", "O10 | -3.26 -1.98 -3.47 | -0.03 -0.02 -0.02 | 0.00 0.00 | -1.36 -1.36", "Zr5 | -1.49 4.08 -2.79 | 0.02 -0.01 0.02 | 0.00 0.00 | 2.74 2.74"]}, "curves_in_HSE06": {"columns": "x | Q in u½Å | the cell's energy in eV above its own minimum, of C_O–v_O(+1) | of C_O–v_O(0). Brackets mark a point that the curve leaves out, as one charge's electrons are changing their state there or before it, and a dash one that wasn't obtained.", "points": ["-1.90 | -5.11 | 2.596 | (5.534)", "-1.39 | -3.73 | 1.397 | 4.023", "-0.90 | -2.43 | 0.596 | 2.665", "-0.43 | -1.16 | 0.137 | 1.562", "0.00 | 0.00 | 0.000 | 0.787", "0.25 | 0.67 | 0.047 | 0.452", "0.50 | 1.34 | 0.188 | 0.205", "0.75 | 2.01 | 0.427 | 0.052", "1.00 | 2.69 | 0.765 | 0.000", "1.41 | 3.79 | 1.543 | 0.150", "1.82 | 4.88 | 2.585 | 0.615", "2.21 | 5.94 | (3.868) | 1.417", "2.61 | 7.02 | (5.417) | 2.620"]}, "host_crystal": {"primitive_cell_Å": ["0.0000 5.0511 0.0000", "-0.0077 0.0000 5.0781", "5.2654 0.0000 -0.0080"], "supercell_matrix": [[-2, 1, -1], [1, -2, -1], [-1, -2, 1]], "nearest_image_Å": 12.5, "means_over_directions_in_r²SCAN": {"optical_permittivity": 4.88, "static_permittivity": 23.6, "mean_longitudinal_optical_phonon_meV": 83}, "masses_of_one_band_and_valley_in_HSE06": {"electron": {"density_of_states": 1.8, "harmonic_mean": 1.8}, "hole": {"density_of_states": 2.5, "harmonic_mean": 1.7}}}, "notes_on_the_results": {"notes_with_values_in_HSE06_unless_they_name_another_method": ["C_O–v_O(+1) is never the lowest charge (a negative U), by at least 0.37 eV: +2 and 0 are equal at 2.96 eV from the valence band's edge, though their lowest states and its own aren't all on one kind of site.", "This C_O–v_O(0) lies 0.29 eV above the lowest that was found at that charge, which lies on site 1 of O's 4 kinds (1 Hf and 2 Zr at a mean 2.11 Å in the crystal) and site 1 of O's 4 kinds (1 Hf and 2 Zr at a mean 2.11 Å in the crystal). The level between the two charges' lowest states, which needs a change of site, is at 2.59 eV from the valence band's edge."]}, "run_times": ["HSE06 relaxation and search for lower electronic states in our DFT code, 4 runs (143 atoms): 27 to 47 s each on one H100.", "HSE06 in our DFT code: both charges' relaxations, the points of both curves, and the searches for lower electronic states (143 atoms): 228 s on one H100.", "HSE06 relaxation of the perfect supercell, and band edges in the primitive cell, in our DFT code (144 atoms): 24 s on one H200.", "HSE06 electron–phonon couplings with the band edges in our DFT code (143 atoms): 162 s on one H100.", "DD-r²SCAN in our DFT code: both charges' relaxations, the points of both curves, and the searches for lower electronic states (143 atoms): 288 s on one H100.", "DD-r²SCAN relaxation of the perfect supercell, and band edges in the primitive cell, in our DFT code (144 atoms): 24 s on one H200.", "HISS in our DFT code: both charges' relaxations, the points of both curves, and the searches for lower electronic states (143 atoms): 292 s on one H100.", "HISS relaxation of the perfect supercell, and band edges in the primitive cell, in our DFT code (144 atoms): 34 s on one H200.", "r²SCAN in our DFT code: both charges' relaxations, the points of both curves, and the searches for lower electronic states (143 atoms): 1,030 s on 32 vCPUs (AMD EPYC 9755).", "r²SCAN relaxation of the perfect supercell, and band edges in the primitive cell, in our DFT code (144 atoms): 17 s on 32 vCPUs (AMD EPYC)."]}